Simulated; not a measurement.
{"material": "amorphous SiO₂/largely crystalline HfO₂ with an oxide layer of 50% Hg and 50% Sn", "family": "dipole layers between amorphous silica and largely crystalline hafnia", "design": {"dopant": "Hg", "codopant": "Sn", "share": 50}, "added_cations_1e14_per_cm2": {"Hg": 3.63, "Sn": 3.63}, "method": "Learned potentials made this structure. NEP89 quenched the two films, and PET-MAD relaxed them, and then, with every mass set to 25 u, melted the middle of the stack at 5000 K, held it at 3200 K for 4.5 ps, cooled it to 1400 K in 9 ps and then to 100 K, and relaxed it. r²SCAN at 500 eV (PAW, Γ point, dipole correction) then relaxed it for up to 12 steps, towards 0.12 eV/Å. Atoms tagged 0 stayed where the potentials put them, and those tagged 2 moved as one body. The undoped stacks' and crystalline oxides' values were calculated beforehand in the DFT code, with the same PAW files. A threshold shift is the vacuum step of a blank, which is the same stack with a layer of HfO₂, less this stack's.", "check_against_measurements": "This method missed its check: for six elements, differences between mean shifts were 0.32 V off, where 0.25 was allowed and predicting no change gives 0.44. That supports a large change's direction, and not its size. The other quantities are unchecked. No measured shift was compared for Hg. No measured shift was compared for Sn.", "limits": "There is no silicon channel, gate metal or fixed charge, and the layer was put at the interface by hand. The potentials have no explicit long-range electrostatics. PET-MAD's energies favour large dipoles more than r²SCAN's do, so it probably exaggerates differences between layers. The slab's free faces can set its gap. The melt's height is fixed by an assumed volume for each oxide, which the added thickness mostly repeats.", "note": "This is one small glass. Its step scatters from glass to glass by 0.6 to 1.2 V, depending on the layer, so only the mean of many is a prediction. A state's shares are as the DFT code divides it among the atoms, and another division would give other shares.", "zero_of_the_shifts": "The blank only adds HfO₂ to HfO₂, which should shift nothing, yet its vacuum step lies 0.26 ± 0.05 V from that of the stack with no layer, for an unknown cause. So the zero of these shifts is unsure by about that much, and those from the blank were mostly more negative than the measured ones.", "threshold_shift_of_all_cells_V": {"mean": -0.387, "standard_error": 0.074, "cells": 104, "mean_from_the_stack_with_no_layer": -0.126}, "left_out_of_the_mean_because": "the gap was under 0.2 eV", "r2SCAN": {"vacuum_step_hafnia_less_silica_eV": -1.73, "slab_gap_eV": 0.057, "highest_filled_state_shares": {"Si": 0.0, "O": 0.88, "Hf": 0.03, "Sn": 0.01, "Hg": 0.08}, "lowest_empty_state_shares": {"Si": 0.0, "O": 0.86, "Hf": 0.02, "Sn": 0.01, "Hg": 0.11}, "threshold_shift_V": -0.065, "largest_force_left_eV_per_angstrom": 0.166, "dopants": {"Hg": {"effective_coordination_number": 1.89, "oxygen_bond_angstrom": 2.102, "share_of_its_oxygens_on_Si": 0.43, "share_of_its_oxygens_on_Hf": 0.57}, "Sn": {"effective_coordination_number": 5.1, "oxygen_bond_angstrom": 2.037, "share_of_its_oxygens_on_Si": 0.35, "share_of_its_oxygens_on_Hf": 0.59}}, "Si_O_Si_bridges": 43, "oxygens_on_one_Si": 10, "O_O_bonds": 0}, "structure_from_the_learned_potentials": {"cell_angstrom": [10.5, 10.5, 29.0], "elements": "Si O O Si O O Si O O O O O O O O O O O Si Si O Si O O O O Si Si O O Si O O Si Si O Si O Si Si O O O O Si Si O O O O O O O Si Si O O O Si Si Si O O Si O O O Si O O O Si O O O O Hf O O O O Hf O O O O Hf O O O O O O Hf O Hf O O Hf O O O O Hf Hf Hf Hf Hf O Hf Hf Hf Hf O Hf Hf Hf O Hf O O O O Hf O Hf O O O O O O O O O O Hf O O Hf O Hf O O O Sn Hg Sn Sn O O Hg O O O O Sn Hg O O O O O Hg", "tags": "00100110100011011001000010011011101100100111100001101101110010010111010111121121111211222212122221221222112121112122112211122111221212221122211211111111111111111111", "positions_angstrom": [[9.808, 4.388, 5.949], [6.827, 3.411, 7.742], [9.539, 6.737, 11.977], [0.954, 9.727, 6.396], [6.502, 7.398, 5.4], [4.865, 7.0, 9.899], [2.899, 4.428, 9.048], [2.878, 5.903, 8.304], [8.53, 7.511, 9.701], [0.759, 0.532, 5.41], [5.803, 4.938, 5.952], [9.678, 7.114, 7.404], [4.741, 5.594, 12.286], [2.864, 1.768, 11.438], [9.866, 4.404, 7.563], [2.838, 8.282, 8.997], [10.105, 0.968, 11.597], [4.779, 7.23, 7.237], [6.358, 0.833, 6.384], [9.732, 10.149, 10.744], [8.28, 4.0, 5.554], [10.03, 7.358, 5.841], [0.396, 3.266, 5.456], [7.738, 0.859, 7.283], [6.174, 4.823, 10.091], [0.888, 8.255, 5.715], [6.811, 3.658, 6.146], [8.365, 7.597, 11.293], [2.957, 9.616, 11.187], [4.859, 0.7, 7.1], [10.463, 4.077, 9.062], [1.584, 7.301, 11.151], [5.384, 2.886, 12.368], [3.263, 0.778, 7.534], [5.839, 3.616, 9.021], [3.013, 4.605, 10.64], [3.914, 7.117, 8.58], [10.159, 9.804, 7.418], [6.112, 1.847, 11.359], [6.037, 6.415, 6.595], [4.265, 3.652, 8.561], [2.053, 10.311, 15.015], [6.058, 2.253, 9.8], [1.51, 3.64, 8.746], [5.643, 6.086, 11.0], [0.844, 1.93, 6.261], [7.196, 6.24, 7.754], [6.655, 10.052, 5.403], [10.175, 5.834, 5.274], [4.157, 8.806, 14.008], [0.104, 5.396, 10.02], [2.39, 1.992, 6.824], [0.551, 9.405, 10.158], [3.625, 0.54, 10.762], [7.415, 8.677, 5.797], [8.72, 9.166, 11.603], [1.129, 5.326, 12.65], [3.359, 0.745, 9.145], [9.21, 0.554, 7.93], [8.287, 7.394, 8.172], [2.983, 9.016, 15.144], [6.299, 2.237, 5.539], [8.869, 8.301, 5.153], [1.986, 8.647, 10.339], [10.222, 1.77, 7.46], [9.552, 3.021, 9.939], [7.702, 1.839, 11.698], [9.249, 2.364, 11.446], [7.6, 8.695, 7.44], [8.914, 0.232, 9.467], [2.43, 9.941, 7.064], [0.466, 6.126, 11.436], [6.35, 2.872, 20.141], [6.68, 10.343, 16.171], [2.858, 7.992, 20.105], [6.376, 9.049, 23.836], [6.423, 4.197, 18.66], [10.108, 7.918, 19.653], [2.878, 9.052, 23.838], [9.87, 2.787, 20.121], [7.833, 8.322, 18.463], [9.747, 9.409, 18.196], [2.42, 3.363, 13.806], [4.622, 6.647, 21.833], [0.969, 5.154, 18.144], [1.917, 7.558, 17.937], [4.621, 2.649, 23.41], [9.874, 6.61, 23.795], [1.124, 9.371, 22.024], [2.874, 3.797, 23.847], [6.41, 5.768, 20.163], [6.372, 1.356, 23.78], [2.555, 2.318, 16.48], [2.875, 10.486, 22.304], [1.116, 1.401, 21.825], [6.376, 10.487, 22.308], [4.62, 1.396, 21.824], [10.451, 5.153, 15.371], [9.876, 10.491, 22.31], [9.876, 9.054, 23.842], [9.904, 5.432, 20.185], [4.625, 9.369, 22.019], [8.125, 1.4, 21.828], [4.626, 7.903, 23.414], [1.089, 1.47, 19.608], [8.135, 1.604, 19.741], [1.122, 2.649, 23.415], [1.058, 1.09, 16.191], [6.369, 3.798, 23.837], [1.255, 6.644, 19.659], [8.356, 6.793, 19.667], [9.814, 3.994, 18.521], [8.127, 7.903, 23.415], [2.882, 0.315, 20.193], [6.372, 5.237, 22.314], [2.873, 5.238, 22.32], [4.462, 6.657, 19.745], [8.024, 2.942, 18.156], [1.125, 7.905, 23.42], [9.872, 1.358, 23.785], [5.084, 8.29, 18.781], [5.031, 2.887, 17.939], [4.55, 0.285, 18.245], [9.874, 5.24, 22.321], [8.128, 6.649, 21.832], [3.096, 9.27, 18.518], [9.897, 0.193, 20.101], [6.396, 0.278, 20.087], [8.125, 4.123, 22.027], [8.128, 9.372, 22.022], [2.846, 5.442, 20.248], [2.875, 6.61, 23.791], [2.776, 2.752, 19.297], [2.87, 1.356, 23.775], [1.124, 4.124, 22.032], [6.378, 6.607, 23.785], [6.363, 9.814, 18.107], [1.301, 10.38, 18.181], [4.62, 4.12, 22.022], [8.123, 2.651, 23.414], [9.872, 3.8, 23.847], [4.56, 1.687, 19.641], [9.974, 10.218, 16.378], [1.12, 6.652, 21.837], [5.2, 0.476, 11.28], [0.48, 3.846, 13.984], [6.097, 8.386, 14.698], [3.221, 3.848, 17.514], [1.204, 6.396, 16.377], [2.848, 5.25, 16.16], [0.311, 2.304, 17.889], [8.318, 1.068, 15.593], [3.659, 8.969, 16.593], [10.058, 7.575, 16.87], [6.885, 7.0, 11.618], [4.67, 5.304, 18.271], [3.494, 3.476, 12.196], [8.399, 7.627, 15.609], [9.653, 3.437, 12.549], [10.266, 2.17, 15.022], [8.194, 0.285, 18.25], [2.031, 7.627, 14.867], [8.17, 5.402, 18.243], [3.264, 6.58, 13.44]]}, "structure_after_r2SCAN": {"cell_angstrom": [10.5, 10.5, 29.0], "elements": "Si O O Si O O Si O O O O O O O O O O O Si Si O Si O O O O Si Si O O Si O O Si Si O Si O Si Si O O O O Si Si O O O O O O O Si Si O O O Si Si Si O O Si O O O Si O O O Si O O O O Hf O O O O Hf O O O O Hf O O O O O O Hf O Hf O O Hf O O O O Hf Hf Hf Hf Hf O Hf Hf Hf Hf O Hf Hf Hf O Hf O O O O Hf O Hf O O O O O O O O O O Hf O O Hf O Hf O O O Sn Hg Sn Sn O O Hg O O O O Sn Hg O O O O O Hg", "tags": "00100110100011011001000010011011101100100111100001101101110010010111010111121121111211222212122221221222112121112122112211122111221212221122211211111111111111111111", "positions_angstrom": [[9.808, 4.388, 5.949], [6.827, 3.411, 7.742], [9.609, 6.79, 11.969], [0.954, 9.727, 6.396], [6.502, 7.398, 5.4], [4.888, 6.967, 9.887], [2.91, 4.434, 9.067], [2.878, 5.903, 8.304], [8.6, 7.556, 9.687], [0.759, 0.532, 5.41], [5.803, 4.938, 5.952], [9.678, 7.114, 7.404], [4.956, 5.471, 12.182], [2.932, 1.765, 11.427], [9.866, 4.404, 7.563], [2.889, 8.319, 8.982], [10.14, 1.041, 11.626], [4.779, 7.23, 7.237], [6.358, 0.833, 6.384], [9.785, 10.224, 10.748], [8.28, 4.0, 5.554], [10.03, 7.358, 5.841], [0.396, 3.266, 5.456], [7.738, 0.859, 7.283], [6.299, 4.818, 10.006], [0.888, 8.255, 5.715], [6.811, 3.658, 6.146], [8.439, 7.649, 11.27], [3.012, 9.621, 11.199], [4.859, 0.7, 7.1], [10.481, 4.096, 9.044], [1.626, 7.347, 11.069], [5.447, 2.835, 12.405], [3.263, 0.778, 7.534], [5.846, 3.605, 8.998], [3.032, 4.596, 10.672], [3.914, 7.117, 8.58], [10.159, 9.804, 7.418], [6.155, 1.826, 11.353], [6.037, 6.415, 6.595], [4.265, 3.652, 8.561], [2.92, 10.74, 14.37], [6.052, 2.265, 9.812], [1.526, 3.644, 8.766], [5.781, 6.067, 10.897], [0.844, 1.93, 6.261], [7.196, 6.24, 7.754], [6.655, 10.052, 5.403], [10.175, 5.834, 5.274], [4.909, 9.042, 13.428], [0.126, 5.419, 10.006], [2.39, 1.992, 6.824], [0.608, 9.498, 10.161], [3.684, 0.535, 10.743], [7.415, 8.677, 5.797], [8.786, 9.214, 11.607], [1.224, 5.459, 12.615], [3.365, 0.736, 9.146], [9.21, 0.554, 7.93], [8.287, 7.394, 8.172], [3.769, 9.392, 14.553], [6.299, 2.237, 5.539], [8.869, 8.301, 5.153], [2.029, 8.709, 10.305], [10.222, 1.77, 7.46], [9.574, 3.057, 9.939], [7.743, 1.857, 11.689], [9.265, 2.429, 11.437], [7.6, 8.695, 7.44], [8.938, 0.276, 9.484], [2.43, 9.941, 7.064], [0.522, 6.199, 11.369], [7.4, 3.328, 19.485], [7.514, 10.511, 15.606], [3.894, 8.452, 19.444], [7.43, 9.521, 23.22], [7.444, 4.655, 18.011], [11.122, 8.373, 19.085], [3.932, 9.524, 23.222], [10.916, 3.243, 19.356], [8.866, 8.803, 17.977], [10.775, 9.891, 17.7], [2.397, 3.251, 13.753], [5.676, 7.119, 21.218], [2.152, 5.559, 17.64], [2.722, 8.091, 17.346], [5.675, 3.121, 22.794], [10.928, 7.082, 23.179], [2.178, 9.843, 21.409], [3.928, 4.269, 23.232], [7.431, 6.204, 19.52], [7.426, 1.828, 23.165], [3.645, 2.705, 16.026], [3.929, 10.958, 21.689], [2.17, 1.873, 21.209], [7.43, 10.959, 21.692], [5.674, 1.868, 21.209], [11.11, 5.208, 15.506], [10.93, 10.963, 21.695], [10.93, 9.526, 23.227], [10.934, 5.878, 19.516], [5.679, 9.841, 21.403], [9.179, 1.872, 21.213], [5.68, 8.375, 22.799], [2.148, 1.975, 18.991], [9.181, 2.105, 19.114], [2.176, 3.121, 22.799], [2.028, 1.625, 15.513], [7.423, 4.27, 23.222], [2.279, 7.107, 19.107], [9.384, 7.223, 19.094], [10.815, 4.517, 17.728], [9.181, 8.375, 22.8], [3.921, 0.785, 19.567], [7.426, 5.709, 21.698], [3.927, 5.71, 21.705], [5.502, 7.105, 19.142], [9.042, 3.418, 17.502], [2.179, 8.377, 22.804], [10.926, 1.83, 23.17], [6.082, 8.718, 18.118], [6.011, 3.366, 17.34], [5.582, 0.728, 17.636], [10.928, 5.712, 21.706], [9.182, 7.121, 21.217], [4.066, 9.77, 17.902], [10.943, 0.662, 19.463], [7.441, 0.731, 19.487], [9.179, 4.595, 21.412], [9.182, 9.844, 21.407], [3.908, 5.92, 19.635], [3.929, 7.082, 23.175], [3.807, 3.244, 18.753], [3.924, 1.828, 23.16], [2.178, 4.596, 21.417], [7.432, 7.079, 23.17], [7.362, 10.207, 17.649], [2.341, 10.928, 17.549], [5.674, 4.592, 21.407], [9.176, 3.123, 22.799], [10.926, 4.272, 23.231], [5.591, 2.146, 19.034], [11.058, 10.551, 15.814], [2.174, 7.124, 21.221], [5.259, 0.455, 11.241], [0.553, 4.077, 13.833], [6.761, 8.656, 14.299], [4.178, 4.368, 16.993], [2.048, 6.776, 15.905], [3.656, 5.64, 15.468], [1.432, 2.835, 17.193], [9.049, 1.187, 15.027], [4.502, 9.394, 15.97], [10.926, 7.986, 16.227], [6.965, 7.019, 11.562], [5.646, 5.797, 17.593], [3.59, 3.441, 12.186], [9.114, 7.925, 15.178], [9.62, 3.544, 12.54], [10.696, 2.361, 14.78], [9.215, 0.76, 17.602], [2.702, 8.068, 14.37], [9.158, 5.91, 17.597], [3.81, 6.795, 13.159]]}, "run_times": ["melt and quench of 2 cells with the learned potential PET-MAD, 64 runs (164 atoms): 2,399 to 5,592 s each on 4 vCPUs (AMD EPYC, Intel Xeon).", "r²SCAN relaxation, 123 runs (164 atoms): 128 to 1,615 s each on 16 vCPUs (AMD EPYC, Intel Xeon).", "HSE06 single point, 4 runs (164 atoms): 412 to 1,012 s each on 16 vCPUs (AMD EPYC, Intel Xeon)."]}